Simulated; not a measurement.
{"formula": "CeRu4Sb12", "space_group": "Im-3", "property": "relaxed structure and ground state", "method": {"name": "BLYP", "program": "dft", "in_general": "The crystal is relaxed with density functional theory in a plane-wave PAW code, using BLYP, a GGA functional, with spin. DFT starts from a learned potential's guess (PET-MAD or PET-OMat) where that lies near the starting structure, and from the starting structure too where the guess goes far. A few collinear magnetic orders are tried wherever a moment survives, and the relaxation keeps the starting symmetry unless such an order lowers it. All this is at 0 K, for perfectly ordered crystals, without zero-point energy, spin–orbit coupling, a Hubbard U or long-range dispersion forces."}, "notes": ["Ce's 4f electrons are in the valence. Functionals often place such levels poorly, and we haven't tested BLYP on them."], "structure": {"cell": {"a": 9.581}, "sites": [["Ce", "2a", 0, 0, 0], ["Ru", "8c", 0.25, 0.25, 0.25], ["Sb", "24g", 0, 0.157, 0.3372]], "relaxed_in": "BLYP", "starting_structure": "a calculated one from the Materials Project", "before_relaxation": {"space_group": "Im-3", "cell": {"a": 9.377}, "sites": [["Ce", "2a", 0, 0, 0], ["Ru", "8c", 0.25, 0.25, 0.25], ["Sb", "24g", 0, 0.158, 0.3383]]}}, "values": {"volume_Å3_per_atom": 25.87, "density_g_per_cm3": 7.57, "formation_energy_eV_per_atom": -0.207, "band_gap_eV": 0.0, "magnetic_order": "ferromagnetic", "net_spin_moment_μB_per_formula_unit": 0.23, "largest_atomic_spin_moment_μB": 0.82}, "notes_on_the_results": {"notes": ["Relaxed CeRu₄Sb₁₂: space group Im-3, 17 atoms in the primitive cell, 25.87 Å³ per atom, 7.57 g/cm³", "Neighbours: Ce has 12 Sb at 3.56 Å [distorted icosahedron]. Ru has 6 Sb at 2.69 Å [octahedron, angles 85 to 95°]. Sb has 2 Ru at 2.69 Å (126° apart), 2 Sb at 3.01 and 3.12 Å and 1 Ce at 3.56 Å.", "Formation energy: −0.207 eV per atom, from fcc Ce (space group Fm-3m), hcp Ru (space group P6_3/mmc) and rhombohedral Sb (space group R-3m).", "Magnetism: ferromagnetic, with a net moment of 0.23 μB per formula unit (μ₀M = 0.006 T). The moments within atomic spheres, whose radii are about 0.4 of each atom's shortest bond and so grow with it, are Ce 0.82, Ru −0.07 μB.", "This is the lowest state found from four collinear starts. On the structure relaxed from parallel spins, rougher runs with fewer k-points give the states these energies in meV per Ce, by the share of Ce–Ce pairs that are opposed: half at 8.30 Å, −21; all at 8.30 Å, −19.9; parallel on Ce, −18.6; no moments, 0. With the full k-points, and relaxed only where that promised a gain, the best other state lies 6.4 meV per Ce higher.", "Band gap (BLYP): none, so it is a metal. The density of states at the Fermi level, averaged over about 0.1 eV, is 0.39 per eV per atom. Its spin polarisation is 44%, in favour of the majority spin."]}, "run_times": {"this_calculation": ["BLYP single point, 9 runs: from 5 s (17 atoms, 3×3×3 k-mesh, light settings) to 2.1 min (17 atoms, 6×6×6 k-mesh, spin-polarised) on 4 vCPUs, summing to 5.8 min.", "BLYP single point, 6 runs (spin-polarised): from 30 s (34 atoms, 16 k-points, light settings) to 5.1 min (17 atoms, 6×6×6 k-mesh) on 16 vCPUs, summing to 13 min.", "BLYP single point, 2 runs (34 atoms, 108 k-points, spin-polarised): 10 to 16 min each on 32 vCPUs (AMD EPYC).", "BLYP relaxation, 4 runs (spin-polarised): from 78 s (17 atoms, 5×5×5 k-mesh, 6 steps) to 18 min (34 atoms, 50 k-points, 2 steps) on 16 vCPUs, summing to 23 min.", "BLYP relaxation (34 atoms, 50 k-points, spin-polarised, 4 steps): 14 min on 32 vCPUs (AMD EPYC).", "BLYP single point with band energies, 2 runs (17 atoms, 6×6×6 k-mesh, bands at 35 k-points, spin-polarised): 40 s to 5.8 min each on 16 vCPUs.", "Together these used 33 vCPU-hours."]}}